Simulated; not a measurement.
{"formula": "Y4PTeS2", "space_group": "P2/m", "property": "plasma frequency and Fermi velocity", "method": {"name": "r²SCAN", "program": "The DFT code and BoltzTraP2 26.3.1", "known_error": "In our tests on 28 metals, its plasma frequencies missed the measured ones by 13% in the median and were mostly too high, most of all in the magnets Fe and FeSn, at 1.7 and 2.6 times the measured."}, "notes": ["BoltzTraP2 interpolated the bands from 826 irreducible k-points. The sums over the Fermi surface are at 300 K, without spin–orbit coupling. The plasma frequency is Drude's, unscreened. All electrons are taken to have one mean free path λ, which isn't calculated. Correlations that make electrons heavier are left out."], "structure": {"cell": {"a": 6.961, "b": 4.027, "c": 7.135, "beta": 109.1}, "sites": [["Y", "2m", 0.2724, 0, 0.7845], ["Y", "2n", 0.253, 0.5, 0.2274], ["P", "1a", 0, 0, 0], ["Te", "1f", 0, 0.5, 0.5], ["S", "1e", 0.5, 0.5, 0], ["S", "1g", 0.5, 0, 0.5]], "relaxed_in": "r²SCAN", "starting_structure": "a calculated one from the Alexandria database"}, "values": {"plasma_frequency_eV": 3.59, "rms_fermi_velocity_1e5_m_per_s": 5.77, "resistivity_times_mean_free_path_1e-16_ohm_m2": 23.6, "lowest_plasma_frequency_eV": 2.73, "highest_plasma_frequency_eV": 4.01, "resistivity_times_mean_free_path_along_best_axis_1e-16_ohm_m2": 19.4, "resistivity_times_mean_free_path_along_worst_axis_1e-16_ohm_m2": 37.4}, "ground_state": {"method": "r²SCAN", "program": "dft", "energy_above_hull_meV_per_atom": 60, "magnetic_order": "none"}, "notes_on_the_results": {"notes": ["The plasma frequency is 4.01 eV at 5° from a, 3.88 along b and 2.73 at 5° from the normal to the ab plane, with a root mean square of 3.59. On their own k-mesh, these sums have 0.35 states per eV and atom at the Fermi level.", "The resistivity times λ is 19.4 × 10⁻¹⁶ Ω m² at 7° from a, 20.5 along b and 37.4 at 7° from the normal to the ab plane, with a harmonic mean of 23.6."]}, "run_times": {"this_property": ["r²SCAN single point with band energies, 5 runs (8 atoms, 240 k-points): from 8 s (bands at 113 k-points) to 21 s (bands at 826 k-points) on 16 vCPUs (AMD EPYC), summing to 64 s.", "BoltzTraP2, band interpolation and Boltzmann transport, 3 runs (8 atoms, 4 bands): from 5 s (113 irreducible k-points) to 7 s (826 irreducible k-points) on 4 vCPUs (AMD EPYC), summing to 18 s.", "Together these used 18 vCPU-minutes."]}}